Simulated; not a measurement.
{"formula": "Y2CrSbO7", "space_group": "Imma", "property": "dielectric response", "method": {"name": "r²SCAN+U (U = 1 eV on Cr) finite displacements for the vibrations and the Born charges, by forces and Berry phases, and HSE06 perturbation theory for the electronic permittivity, at 0 K, in its magnetic order", "program": "dft", "known_error": "In our tests of this method on magnetic insulators in which HSE06 gave a value, most of them with a U, the electronic permittivity was typically 5% from the measured one (12 crystals, whose mean errors reached 10%), and the static one typically 7% (15, many measured at room temperature, whose mean errors reached 21%)."}, "notes": ["Perturbation theory here doesn't take r²SCAN with spin, so the electronic permittivity is HSE06's, on the same structure.", "The indices and the reflectance, at normal incidence, hold well below the gap and above the vibrations, and the polarisability is by Clausius and Mossotti's relation. A single permittivity is a mean over directions, and the single index and the reflectance follow from the mean electronic permittivity. The principal indices are listed lowest first, and the birefringence is their spread.", "Tensors have x along a and y in the plane of a and b, and a Born tensor is that of the atom at its site's listed position, with a row for each direction of the field. An element's sites are numbered in the structure's order.", "The listed frequencies are harmonic, at Γ and transverse, with each degenerate set given once. Stability away from Γ wasn't calculated.", "The values leave out spin–orbit coupling.", "The remaining notes are on the crystal's structure and ground state.", "In our tests on oxides, the gap in r²SCAN with a U missed measured ones by 0.5 eV on average, and was about as often too wide as too narrow.", "r²SCAN+U can choose the wrong magnetic order, or give one to a crystal that really has none."], "caution": "The crystal's structure or ground state is in some doubt; see the notes after the results.", "structure": {"cell": {"a": 7.186, "b": 7.253, "c": 10.154}, "sites": [["Y", "4a", 0, 0, 0], ["Y", "4c", 0.25, 0.25, 0.25], ["Cr", "4d", 0.25, 0.25, 0.75], ["Sb", "4b", 0, 0, 0.5], ["O", "4e", 0, 0.25, 0.1277], ["O", "4e", 0, 0.25, 0.4197], ["O", "4e", 0, 0.25, 0.8387], ["O", "16j", 0.2039, 0.0387, 0.6261]], "relaxed_in": "r²SCAN+U (U = 1 eV on Cr)", "starting_structure": "a calculated one from the Materials Project"}, "values": {"static_permittivity": 16.5, "electronic_permittivity": 4.08, "ionic_permittivity": 12.4, "refractive_index": 2.02, "principal_refractive_indices": [2.002, 2.012, 2.048], "birefringence": 0.046, "reflectance_below_the_gap": 0.114, "electronic_polarisability_Å3_per_formula_unit": 16.0, "static_permittivity_tensor": [[15.3, 0, 0], [0, 18.3, 0], [0, 0, 15.8]], "electronic_permittivity_tensor": [[4.2, 0, 0], [0, 4.01, 0], [0, 0, 4.05]], "born_charges_e": [{"site": "Y1", "mean": 3.88, "tensor": [[3.71, 0, 0], [0, 4.02, -0.06], [0, -0.09, 3.89]]}, {"site": "Y2", "mean": 3.91, "tensor": [[3.99, 0, 0.19], [0, 3.84, 0], [0.16, 0, 3.89]]}, {"site": "Cr", "mean": 3.25, "tensor": [[3.19, 0, -0.64], [0, 3.49, 0], [-0.61, 0, 3.07]]}, {"site": "Sb", "mean": 4.89, "tensor": [[5.0, 0, 0], [0, 4.75, -0.35], [0, -0.16, 4.93]]}, {"site": "O1", "mean": -2.62, "tensor": [[-2.73, 0, 0], [0, -2.51, 0], [0, 0, -2.62]]}, {"site": "O2", "mean": -2.3, "tensor": [[-1.8, 0, 0], [0, -2.98, 0], [0, 0, -2.12]]}, {"site": "O3", "mean": -2.35, "tensor": [[-3.1, 0, 0], [0, -1.88, 0], [0, 0, -2.09]]}, {"site": "O4", "mean": -2.16, "tensor": [[-2.07, -0.09, -0.31], [-0.14, -2.18, -0.38], [-0.34, -0.36, -2.24]]}], "infrared_active_frequencies_cm-1": [48, 103, 114, 116, 148, 152, 182, 182, 183, 202, 227, 228, 234, 262, 279, 289, 304, 332, 334, 345, 361, 366, 393, 407, 413, 447, 456, 467, 468, 483, 522, 640, 647, 682, 759], "permittivity_that_each_adds": [0.38, 0.06, 1.59, 0.71, 0.84, 1.16, 0.27, 0.16, 0.57, 0.05, 0.01, 0.09, 0.88, 0.53, 0.24, 0.0, 0.07, 0.0, 0.02, 0.09, 0.19, 0.0, 1.05, 1.06, 1.25, 0.33, 0.1, 0.08, 0.02, 0.01, 0.15, 0.2, 0.11, 0.09, 0.03], "other_optical_frequencies_cm-1": [82, 129, 207, 232, 239, 252, 276, 292, 322, 337, 346, 362, 367, 426, 439, 444, 468, 509, 536, 539, 560, 579, 612, 635, 707, 721, 756, 794], "highest_polar_longitudinal_frequency_cm-1": 784}, "ground_state": {"method": "r²SCAN+U", "program": "dft", "energy_above_hull_meV_per_atom": 0, "magnetic_order": "ferromagnetic", "kind_of_order_is_decided_in_this_method": false}, "notes_on_the_results": {"notes": ["Of the 12.4 that the ions add to the mean permittivity, 1.59 comes from the vibration at 114 cm⁻¹ (kinetic energy 49% Y and 39% Sb), 1.25 from that at 413 cm⁻¹ (60% O, 15% Sb, 12% Y and 12% Cr) and 1.16 from that at 152 cm⁻¹ (53% Y, 18% O, 18% Cr and 10% Sb). The lowest vibration that adds 0.1 or more is at 48 cm⁻¹ (98% Y), and adds 0.38. The polar vibrations' mean frequency, weighted by what each adds and taken over inverse squares, is 154 cm⁻¹.", "The lowest optical vibration's kinetic energy is 98% Y, and the highest one's 100% O.", "The structure's symmetry forbids piezoelectricity.", "For comparison, the crystal was relaxed again and calculated wholly in PBEsol, with a U of 2.8 eV on Cr. Its volume there is 0.9% smaller. Its gap on the k-mesh is then 1.62 eV. That gives a mean electronic permittivity of 4.83 and a static one of 17.5, with the lowest vibration at 48 cm⁻¹. That relaxation, and any run in PBEsol with phonons or Berry phases, count in this record's times, but not in its values.", "The remaining notes are on the crystal's structure and ground state.", "The magnetic order is undecided, since the lowest states are too close to rank with confidence.", "The gap depends on the order: in r²SCAN+U and on the same k-points, another state, with opposed spins and no net moment, has a gap that is 0.12 eV wider."]}, "run_times": {"this_property": ["r²SCAN+U finite-difference Γ-point phonons with their ground state (22 atoms, 4×4×4 k-mesh, spin-polarised): 4.0 min on 16 vCPUs (AMD EPYC).", "r²SCAN+U single point with Berry-phase polarisation, 7 runs (22 atoms, 4×4×4 k-mesh, spin-polarised): 30 to 46 s each on 4 vCPUs (AMD EPYC), summing to 4.6 min.", "r²SCAN+U single point with Berry-phase polarisation, 17 runs (22 atoms, 4×4×4 k-mesh, spin-polarised): 16 to 51 s each on 16 vCPUs, summing to 7.2 min.", "HSE06 single point (22 atoms, 16 k-points, spin-polarised): 34 s on 16 vCPUs (AMD EPYC).", "HSE06 DFPT permittivity and Born charges with their ground state (22 atoms, 16 k-points, further k-points of its own for the field's response, spin-polarised): 3.1 min on 32 vCPUs (AMD EPYC).", "PBEsol+U single point (22 atoms, 48 k-points, spin-polarised): 15 s on 4 vCPUs (AMD EPYC).", "PBEsol+U single point (22 atoms, 144 k-points, spin-polarised): 13 s on 16 vCPUs (AMD EPYC).", "PBEsol+U relaxation (22 atoms, 48 k-points, spin-polarised, 6 steps): 15 s on 16 vCPUs (AMD EPYC).", "PBEsol+U single point with band energies, 2 runs (22 atoms, 144 k-points, spin-polarised): 12 s (bands at 8 k-points) and 19 s (bands at 55 k-points) on 16 vCPUs (AMD EPYC).", "PBEsol+U DFPT Γ-point phonons, permittivity and Born charges with their ground state (22 atoms, 4×4×4 k-mesh, further k-points of its own for the field's response, spin-polarised): 2.4 min on 16 vCPUs (AMD EPYC).", "Together these used 6.0 vCPU-hours."]}}